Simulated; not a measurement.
{"formula": "Y2ZnPtO6", "space_group": "P2_1/c", "property": "refractive index and optical absorption", "method": {"name": "r²SCAN by independent particles, moved to HSE06's gap, without excitons, local fields, phonons or spin–orbit coupling", "program": "dft", "known_error": "In our tests on 54 crystals with direct gaps over 1.2 eV, it missed the refractive index measured below the gap by 3% on average, while Abbe numbers were about a quarter too high, and absorption near the edge was often only half the measured."}, "notes": ["If p, d or f levels of Pt form a band edge, spin–orbit coupling mixes them, which can brighten a weak or forbidden transition, though not one that parity forbids.", "If this gap lies between the filled and the empty d levels of Pt, excitations within that shell can absorb light far below it.", "The onsets share the error of HSE06's gap. We have no test on such crystals, and in our tests on nine compounds of Pd, Pt or Ir without moments, none an oxide, fluoride or chloride, HSE06 missed the measured gap by 0.3 eV on average, either way.", "Coordinates of k are in the reciprocal axes of the conventional cell.", "The remaining notes are on the crystal's structure and ground state.", "The gap of an oxide of Zn, Cd, In or tetravalent Sn in r²SCAN is often half the real one."], "caution": "Some of these results are doubtful; see the notes after them.", "values": {"refractive_index_at_long_wavelengths": 2.23, "electronic_permittivity": 4.98, "refractive_index_at_589_nm": 2.3, "refractive_index_at_589_nm_by_polarisation": {"at 46° from c": 2.27, "at 11° from a": 2.3, "along b": 2.34}, "birefringence_at_long_wavelengths": 0.065, "birefringence_at_589_nm": 0.073, "abbe_number": 23, "onset_of_direct_absorption_at_1_per_μm_eV": 3.96, "onset_above_band_gap_eV": 0.42, "onset_of_direct_absorption_at_10_per_μm_eV": 4.32, "direct_absorption_at_589_nm_per_μm": 0, "efficiency_of_an_ideal_solar_cell_0.5_μm_thick_by_direct_absorption_percent": 0.2}, "structure": {"cell": {"a": 5.311, "b": 5.719, "c": 9.277, "beta": 124.66}, "sites": [["Y", "4e", 0.273, 0.0772, 0.7495], ["Zn", "2a", 0, 0, 0], ["Pt", "2d", 0.5, 0, 0.5], ["O", "4e", 0.1281, 0.0485, 0.2529], ["O", "4e", 0.2481, 0.6895, 0.0599], ["O", "4e", 0.3823, 0.1968, 0.0618]], "relaxed_in": "r²SCAN", "starting_structure": "a guess, made by putting other elements into another crystal's structure, and relaxing or resizing it with learned potentials"}, "ground_state": {"method": "r²SCAN", "program": "dft", "energy_above_hull_meV_per_atom": 43, "magnetic_order": "none"}, "notes_on_the_results": {"notes": ["Every transition is moved up by 1.27 eV, which makes the least direct gap 3.56 eV, as in HSE06. The band gap in HSE06 is 3.53 eV, and without phonons nothing is absorbed between the two.", "The transition across r²SCAN's least direct gap, at the zone-boundary point k = (0.5, 0.5, −0.5), is forbidden or nearly so: its Kane energy 2|p|²/m is under 0.01 eV. The first transition at that point whose mean Kane energy is 1 eV or more lies 1.83 eV higher.", "Direct absorption that is under 1 per μm, but can still matter in a thick piece, begins at the least direct gap of 3.56 eV.", "The polarisations' onsets lie close together: their spread, from where one reaches 1 per μm to where all do, is 0.05 eV.", "Up to 11 eV, the mean ε₂, smoothed by 0.1 eV, has peaks of 5.3 at 5.6 eV, 4.6 at 6.9 eV and 5.8 at 9.9 eV.", "Spin–orbit coupling, which is left out, narrows the least direct gap by 0.07 eV, and may move the onsets by as much."]}, "run_times": {"this_property": ["HSE06 single point with band energies (20 atoms, 54 k-points, bands at 7 k-points): 16 s on 16 vCPUs (AMD EPYC).", "r²SCAN single point with independent-particle optics (20 atoms, 72 k-points, 36-point k-mesh for the optics, 172 bands, k·p interpolation between the k-points): 79 s on 4 vCPUs (AMD EPYC).", "r²SCAN single point with independent-particle optics (20 atoms, 72 k-points, 1 k-point for the optics, 58 empty bands): 27 s on 4 vCPUs (AMD EPYC).", "Together these used 11 vCPU-minutes."]}}